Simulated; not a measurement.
{"formula": "ThTc4Ge2", "space_group": "Cmmm", "property": "electric field gradients and quadrupole couplings", "method": {"name": "r²SCAN", "program": "dft", "known_error": "In our tests on 74 crystals, 83 quadrupole couplings of various elements lay typically 10% from the measured ones, and within 25% four times in five, though small ones can be far off."}, "notes": ["The gradients are for atoms at rest. Vzz is the tensor's principal value of largest size. A coupling is the size of eQVzz/h, for the isotope's tabulated quadrupole moment Q (Stone, IAEA, INDC(NDS)-0833, 2021). A site's number counts its element's sites in the structure's order.", "Spin–orbit coupling is left out, which can move the gradients at and beside Th. In our tests it moved some heavy elements' by next to nothing, and Bi's in Bi₂Se₃ by over half.", "We haven't compared a gradient at Th with measurement, so the known error doesn't cover it."], "caution": "Some of these results are doubtful; see the notes after them.", "values": {"sites": {"Th": {"Vzz_1e21_V_per_m2": -17.2, "asymmetry": 0.21, "isotope": "229Th", "quadrupole_coupling_size_MHz": 1293, "highest_NQR_line_MHz": 385}, "Tc1": {"Vzz_1e21_V_per_m2": -0.91, "asymmetry": 0.91, "isotope": "99Tc", "quadrupole_coupling_size_MHz": 2.84, "highest_NQR_line_MHz": 0.441}, "Tc2": {"Vzz_1e21_V_per_m2": -3.14, "asymmetry": 0.12, "isotope": "99Tc", "quadrupole_coupling_size_MHz": 9.8, "highest_NQR_line_MHz": 1.63}, "Ge": {"Vzz_1e21_V_per_m2": 6.55, "asymmetry": 0.08, "Vzz_axis": "along b (towards a neighbouring Ge)", "isotope": "73Ge", "quadrupole_coupling_size_MHz": 31.0, "highest_NQR_line_MHz": 5.17}}}, "structure": {"cell": {"a": 4.182, "b": 14.1, "c": 4.131}, "sites": [["Th", "2a", 0, 0, 0], ["Tc", "4i", 0, 0.3013, 0], ["Tc", "4j", 0, 0.1942, 0.5], ["Ge", "4j", 0, 0.41, 0.5]], "relaxed_in": "r²SCAN", "starting_structure": "a calculated one from the Open Quantum Materials Database"}, "ground_state": {"method": "r²SCAN", "program": "dft", "energy_above_hull_meV_per_atom": 0, "magnetic_order": "none"}, "notes_on_the_results": {"notes": ["By Löwdin's projections, Ge's p orbital along the axis of Vzz holds 0.92 electrons, and the two across it 1.07 each on average. These counts move charge from anions to cations, so they compare only between sites with like neighbours, and to about 0.03 electron. In our tests an imbalance of under 0.2 electron followed the gradient poorly.", "At Th, Tc1 and Tc2, a coarser mesh of k-points may change the gradient by up to a quarter, or by 0.04 × 10²¹ V/m² where it is small.", "Where the asymmetry is near 1, Vzz's sign and axis say little."]}, "run_times": {"this_property": ["r²SCAN single point with electric field gradients, 2 runs (7 atoms): 17 s (1,500 k-points) and 35 s (3,234 k-points) on 16 vCPUs (Intel Xeon).", "r²SCAN single point (7 atoms, 720 k-points): 66 s on 4 vCPUs (Intel Xeon).", "Together these used 18 vCPU-minutes."]}}